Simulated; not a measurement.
{"material": "amorphous Ta₁₀Te₉₀ oxide", "family": "optical oxide films and glasses", "design": {"base": "Te", "second": "Ta", "second_percent": 10, "third": null, "third_percent": 0, "fourth": null, "fourth_percent": 0}, "nominal_atomic_percent": {"O": 67.21, "Ta": 3.28, "Te": 29.51}, "method": "One cell of this glass, which learned potentials quenched from the melt and DFT then relaxed. One cell's values scatter about the glass's. Springs kept the hot anions from pairing. So fast a quench leaves more disorder than a real glass has, and the composition may really crystallise or unmix. VASP then calculated the cells in r²SCAN+rVV10 at one k-point, without spin. A cell counts as relaxed if no force is over 0.15 eV/Å. A learned potential proposes how the ions follow a strain or a field, and directions in which it slides are pinned. That can leave one cell's modulus a fifth too high. The moduli are Voigt's averages, an upper bound. Neighbours are counted within 1.32 times the cation's usual distance to its three nearest anions, and their means are over the cations. The mean bond length averages each kind of bond's median. The formation energy is from the elements' crystals and molecules, whose runs had their own cutoff and k-meshes, with no correction. The electrons' responses are plain r²SCAN's. The spectrum is of independent electrons on a finer mesh, with the empty bands raised by HSE06's shift. Tauc's line is fitted where α is 30,000 to 200,000 per cm, and no gap is given where it ends well below the cells' lowest transitions. The index is at 633 nm, from ε∞ in a finite field, with that spectrum's dispersion.", "check_against_measurements": {"summary": "Against measurements on dense films and bulk glasses of oxides and oxynitrides, this method's mean error, and its root-mean-square error in a change, were: density 1% low and 5% (45 cases); Young's modulus 18% low and 21% (29 cases); index 1% high and 3% (34 cases); dielectric constant κ 3% low and 37% (76 cases); Tauc gap 13% low and 23% (31 cases, and 1 with no value). Over amorphous materials of all sorts, they were 1% high and 2% for 50 bond lengths, and 1% high and 13% for 53 coordination numbers. No formation energy or thermal conductivity was compared.", "properties": {"density": {"bar": "met", "least_change_taken_as_resolved": "12%"}, "Young's modulus": {"bar": "missed, with an error in a change of 21% (23% among films), against a bar of 11% and 64% for predicting no change", "least_change_taken_as_resolved": "26%"}, "refractive index": {"bar": "missed, with an error in a change of 4.1% among films, against a bar of 3.5% and 19% for predicting no change", "least_change_taken_as_resolved": "7%"}, "dielectric constant κ": {"bar": "missed, with an error in a change of 37% (45% among films), against a bar of 15% and 90% for predicting no change", "least_change_taken_as_resolved": "57%"}, "Tauc gap": {"bar": "missed, with an error in a change of 23%, against a bar of 9% and 39% for predicting no change", "least_change_taken_as_resolved": "26%"}, "mean bond length": {"bar": "missed, with an error in a change of 2.7% among films, against a bar of 2% and 22% for predicting no change", "least_change_taken_as_resolved": "4%"}, "mean coordination number": {"bar": "missed, with an error in a change of 13% (15% among films), against a bar of 10% and 69% for predicting no change", "least_change_taken_as_resolved": "17%"}}}, "atoms_in_the_cell": {"O": 65, "Ta": 2, "Te": 30}, "density_g_per_cm3": 5.911, "youngs_modulus_gpa": 48.673, "mean_coordination": 4.375, "mean_bond_length_angstrom": 1.989, "formation_energy_ev_per_atom": -1.236, "static_dielectric_constant": 25.223, "refractive_index": 2.24, "tauc_gap_ev": 3.768, "bulk_modulus_gpa": 38.228, "shear_modulus_gpa": 18.898, "electronic_dielectric_constant": 4.724, "hse06_gap_between_levels_at_gamma_ev": 3.705, "failures": [], "structure_from_the_learned_potential": {"cubic_cell_side_angstrom": 11.227, "positions_angstrom": {"O": [[9.934, 11.162, 4.345], [4.41, 8.82, 7.995], [9.662, 9.189, 9.407], [8.189, 3.895, 5.0], [8.695, 10.063, 6.577], [1.694, 4.14, 5.091], [10.485, 2.537, 4.744], [6.671, 5.983, 11.222], [8.468, 2.762, 8.031], [4.421, 6.501, 6.656], [3.489, 8.872, 5.145], [5.885, 9.287, 3.939], [5.835, 10.018, 0.777], [6.38, 3.407, 1.941], [10.936, 3.521, 2.352], [2.089, 7.64, 2.882], [3.247, 6.715, 9.11], [2.022, 4.886, 2.155], [9.875, 0.559, 8.293], [8.174, 6.817, 8.967], [5.444, 10.901, 9.409], [3.237, 5.934, 4.346], [1.535, 4.796, 8.024], [10.631, 11.01, 1.041], [6.997, 0.446, 5.085], [9.402, 1.998, 10.799], [0.871, 6.698, 9.941], [4.253, 3.953, 8.911], [2.829, 1.079, 2.591], [9.779, 4.529, 9.483], [5.274, 0.551, 3.042], [6.033, 2.998, 6.573], [8.329, 9.082, 4.035], [1.097, 9.775, 5.011], [0.068, 9.528, 7.422], [2.771, 2.451, 6.959], [6.896, 4.824, 8.467], [4.087, 0.177, 7.134], [10.579, 4.88, 6.409], [5.564, 4.855, 4.726], [7.089, 9.134, 8.636], [10.926, 6.204, 2.086], [1.433, 7.293, 6.67], [1.833, 2.646, 9.658], [8.044, 7.031, 2.28], [0.645, 8.654, 0.432], [3.598, 9.688, 2.28], [7.675, 8.446, 0.11], [7.078, 7.825, 6.335], [6.755, 1.146, 0.284], [1.811, 9.147, 9.211], [8.74, 1.874, 2.479], [2.345, 10.812, 0.326], [7.245, 3.505, 10.437], [8.994, 6.544, 4.886], [3.638, 3.39, 0.399], [8.827, 4.354, 0.878], [1.432, 0.387, 8.009], [4.22, 2.661, 4.506], [4.257, 6.062, 1.139], [10.798, 8.84, 2.961], [7.116, 0.636, 7.806], [5.048, 8.028, 10.45], [1.601, 1.432, 4.777], [9.559, 6.43, 11.145]], "Ta": [[8.08, 5.348, 10.124], [7.713, 2.656, 0.972]], "Te": [[3.015, 1.313, 8.451], [3.961, 0.12, 1.244], [8.657, 8.379, 7.853], [5.017, 7.101, 8.538], [9.289, 7.889, 1.156], [5.993, 7.58, 0.785], [1.948, 9.228, 6.634], [6.362, 3.087, 4.685], [0.844, 10.082, 1.71], [10.346, 9.351, 4.726], [10.073, 2.575, 9.172], [2.739, 4.284, 9.948], [11.197, 10.41, 9.137], [0.871, 2.741, 6.012], [6.977, 10.647, 10.59], [6.461, 2.99, 8.58], [5.684, 10.291, 7.475], [3.916, 8.179, 3.487], [0.395, 6.254, 8.02], [3.996, 4.414, 1.951], [8.607, 0.706, 6.609], [3.471, 0.923, 4.419], [10.72, 4.742, 0.875], [1.298, 5.985, 3.565], [3.867, 4.887, 5.859], [6.932, 10.802, 3.398], [7.277, 7.53, 4.455], [8.742, 5.202, 6.264], [2.23, 7.927, 10.564], [10.588, 1.689, 3.04]]}}, "structure_relaxed_by_dft": {"cubic_cell_side_angstrom": 11.368, "positions_angstrom": {"O": [[10.056, 11.285, 4.513], [4.486, 8.942, 8.112], [9.745, 9.347, 9.477], [8.246, 3.959, 5.123], [8.781, 10.158, 6.697], [1.706, 4.209, 5.117], [10.669, 2.706, 4.597], [6.795, 6.068, 0.024], [8.542, 2.796, 8.164], [4.496, 6.595, 6.757], [3.457, 9.001, 5.186], [5.949, 9.419, 4.071], [5.947, 10.155, 0.762], [6.531, 3.399, 1.95], [11.315, 3.23, 1.978], [2.123, 7.712, 2.95], [3.313, 6.841, 9.21], [2.103, 4.977, 2.233], [10.008, 0.554, 8.363], [8.321, 6.901, 9.102], [5.525, 11.03, 9.537], [3.302, 6.021, 4.439], [1.554, 4.92, 8.06], [10.804, 11.094, 0.997], [7.087, 0.45, 5.196], [9.533, 2.024, 10.87], [0.879, 6.837, 9.982], [4.282, 4.019, 8.984], [2.887, 1.046, 2.656], [9.886, 4.573, 9.644], [5.317, 0.52, 3.17], [6.119, 3.021, 6.718], [8.407, 9.196, 4.126], [1.057, 9.881, 5.108], [0.062, 9.641, 7.522], [2.74, 2.41, 6.975], [6.997, 4.9, 8.612], [4.143, 0.16, 7.276], [10.651, 4.981, 6.445], [5.626, 4.905, 4.887], [7.159, 9.204, 8.737], [11.051, 6.046, 2.287], [1.432, 7.419, 6.762], [1.842, 2.727, 9.711], [8.13, 7.186, 2.287], [0.67, 8.716, 0.454], [3.684, 9.774, 2.32], [7.788, 8.533, 0.092], [7.153, 7.91, 6.408], [6.892, 1.171, 0.242], [1.837, 9.3, 9.345], [8.921, 1.891, 2.451], [2.385, 10.923, 0.39], [7.381, 3.589, 10.587], [9.03, 6.623, 4.92], [3.658, 3.521, 0.371], [9.024, 4.361, 0.942], [1.421, 0.383, 8.1], [4.282, 2.678, 4.575], [4.364, 6.144, 1.219], [10.877, 8.996, 3.004], [7.224, 0.621, 7.924], [5.159, 8.097, 10.586], [1.613, 1.511, 4.748], [9.661, 6.495, 11.348]], "Ta": [[8.204, 5.442, 10.266], [7.861, 2.691, 0.965]], "Te": [[3.0, 1.33, 8.497], [3.975, 0.065, 1.318], [8.738, 8.494, 7.98], [5.074, 7.23, 8.661], [9.353, 7.996, 1.14], [6.098, 7.67, 0.779], [1.913, 9.352, 6.715], [6.427, 3.148, 4.844], [0.832, 10.157, 1.716], [10.436, 9.462, 4.781], [10.161, 2.654, 9.262], [2.768, 4.343, 10.008], [11.282, 10.573, 9.197], [0.853, 2.796, 5.962], [7.042, 10.814, 10.732], [6.587, 3.069, 8.721], [5.739, 10.431, 7.619], [3.927, 8.282, 3.559], [0.404, 6.355, 8.088], [4.048, 4.479, 1.947], [8.687, 0.652, 6.71], [3.505, 0.967, 4.492], [10.896, 4.768, 0.895], [1.36, 6.039, 3.65], [3.921, 5.01, 5.964], [6.965, 10.934, 3.521], [7.328, 7.671, 4.541], [8.824, 5.324, 6.316], [2.225, 8.048, 10.648], [10.747, 1.668, 3.004]]}}, "run_times": ["melt and quench on the learned potential PET-MAD-S 1.6 (with VASP's single points, to correct its pressure), 6 runs (97 to 101 atoms): 5,654 to 10,094 s each on 4 vCPUs (AMD EPYC).", "r²SCAN+rVV10 relaxation in VASP, 6 runs (97 to 101 atoms): 567 to 1,768 s each on 16 vCPUs (AMD EPYC).", "r²SCAN response to a field in VASP, 3 runs (97 to 101 atoms): 1,689 to 1,845 s each on 16 vCPUs (AMD EPYC, Intel Xeon).", "r²SCAN+rVV10 force constants in VASP, 3 runs (97 to 101 atoms): 806 to 1,079 s each on 16 vCPUs (AMD EPYC).", "r²SCAN+rVV10 elastic constants in VASP, 5 runs (97 to 101 atoms): 769 to 1,784 s each on 16 vCPUs (AMD EPYC).", "HSE06 levels in VASP, 3 runs (97 to 101 atoms): 194 to 310 s each on 16 vCPUs (AMD EPYC).", "r²SCAN optical spectrum in VASP, 3 runs (97 to 101 atoms): 593 to 973 s each on 16 vCPUs (AMD EPYC)."]}